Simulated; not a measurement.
{"title": "HBr splitting its H–Br bond, from starts over Ga and O, on fluorinated β-Ga₂O₃(010), with 2.9 terminal F and 8.7 bridging F per nm²", "sort": "an etchant's dissociation", "process": "chemical etching, by neutral molecules or atoms in a vacuum, with no ions, light or solvent", "equation": "the surface + HBr(g) → Br (on 1 Ga) + H (on 1 O)", "notation": "A star marks an atom that is bound to the rest of the solid, a dot a dangling bond, and (g) one molecule or atom in the gas.", "surface": "fluorinated β-Ga₂O₃(010), with 2.9 terminal F and 8.7 bridging F per nm².", "molecules": ["HBr, hydrogen bromide"], "series": [{"series": "A molecule parts over two of the surface's atoms (the proton's relay: none; the surface: fluorinated β-Ga₂O₃(010), with 2.9 terminal F and 8.7 bridging F per nm²; the atoms to which its halves are drawn: Ga and O)", "what_changes": "the etchant", "here": "HBr"}, {"series": "A molecule parts over two of the surface's atoms (the etchant: HBr; the proton's relay: none; the atoms to which its halves are drawn: a cation and O)", "what_changes": "the surface and its site", "here": "fluorinated β-Ga₂O₃(010), with 2.9 terminal F and 8.7 bridging F per nm²; Ga and O"}], "method": {"slab": "The slab was cut from the bulk crystal, with 6 planes, of which the lowest 2 are held. Some of the top layer's O were each exchanged for two F, at places that were sought with the learned potential PET-MAD and ranked in r²SCAN+rVV10. Its back has the same ending, which is held too. For this record DFT relaxed all but the 48 held atoms of the slab's 136 (Ga₄₈O₅₆F₃₂), in a periodic cell of 11.59 by 12.21 Å at 104° (1.37 nm²) that is 25 Å high. The cell's sides and the held atoms' places were set beforehand, with our DFT code, another plane-wave PAW code.", "dft": "Plane-wave PAW DFT in VASP 6.6.1, with a cutoff of 500 eV, the Γ point alone, Gaussian smearing of 0.01 eV and a dipole correction. Each gas is one molecule in a box, at the same cutoff. The PAW datasets are VASP's Br_GW, F_GW_new, Ga_d, H_GW and O_GW_new, whose projectors are applied in real space on slabs. Structures were converged on r²SCAN+rVV10's own forces, to 0.03 eV/Å unless a doubt says otherwise, by our optimiser, in which a learned potential only chooses the next point. A few later relaxations took BFGS steps instead. Each energy is then a single point from a fresh start, with its total moment held at a whole number. Where a closed shell on a slab had orbitals that polarise easily, or a narrow gap, a start with opposed moments was tried too, and a triplet if that won, if the gap was narrow or, in r²SCAN+rVV10, if one atom had filled and empty levels close together. A molecule with a small gap was tried at other total moments. Other methods began from r²SCAN+rVV10's moments, and on a slab kept an open shell's total. The lowest state is given, and that search can miss a lower one. The values in HSE06-D3(BJ), rev-vdW-DF2 and RPBE are such single points on r²SCAN+rVV10's structures, and not those methods' own minima or saddles. RPBE has no dispersion term, so can put a state that dispersion binds, as it does a large adsorbed molecule, far too high. Short launches in RPBE start each run, seed its spins, and print the charges of r²SCAN+rVV10's orbitals, which they then hold still. Their energies and forces, of which VASP can warn, aren't used. HSE06's exact exchange is on VASP's coarser grid (PRECFOCK = Fast), which by an estimate puts about 1% of such cases off by 0.02 to 0.05 eV, or over 10% of a small value.", "search": "Paths were searched with the potential PET-MAD (PET-MAD-S 1.6, learned from r²SCAN without spin), with D3(BJ) added. From 3 choices of reacting atoms it relaxed 103 poses with the bonds half made, tried to climb from 9 of them to saddles, and drove the bonds from 10 other starts, and found 8 paths, repeats included. The choices were of these sorts: over two bonded atoms; over two atoms that aren't bonded. 5 of the lowest paths were then tried in DFT. The record gives one that runs downhill from the gas if there is one, and otherwise the lowest, preferring those without side reactions. Each saddle has a negative curvature in DFT, and was followed down on both sides. A lower path, or another reaction altogether, may exist. Any barrier between the gas and the path's start wasn't searched for in DFT. Beside those counts, a second search from 27 new starts, with another learned potential, offered DFT two further paths. DFT also relaxed an adsorbed form that was built from a like step's. That gave the adsorbed complex, in which the gas lies 5.2 Å from the nearest of the surface's reacting atoms.", "zero_point_terms": "They are harmonic, from the vibrations of 10 atoms at and around the reacting bonds, with all the others held. DFT's are from central differences of 0.03 Å, which soften the turning of an X–H, so that a free H₂'s or HF's reads up to about 200i cm⁻¹. "}, "known_errors": ["This sort of step hasn't been checked against measurements. Where 17 saddles from the same search were set against experiments, mostly for small molecules on silicon and metals, r²SCAN+rVV10's energy from the gas was off by 0.38 eV on average (70% of their mean size), and too low in 16. These checks, and any counts of repeated searches, are from calculations in our DFT code, another code. The quickest 26 of 28 steps that were searched afresh in both codes had the same sort of outcome, though in one a search found only a part of the path. Their r²SCAN+rVV10 barriers and other energies differed by a mean 0.018 eV (under 2%), and by at most 0.05 eV but for two reaction energies (0.13 and 0.28 eV), whose searches probably found different products. The other 2 weren't compared.", "In a random 44 steps with a whole barrier, a harder search from another seed moved that by a mean 0.04 eV (3%), and lowered no highest saddle by over 0.05 eV, but in two it found only a barrier 0.3 or 0.5 eV (5 or 48%) higher. Of eight with a partial or stray path, it lowered one by 1.05 eV (75% of those barriers' mean). Of 11 with no barrier, it gave a saddle in one. ", "Energies are electronic ones, extrapolated to no smearing, with no zero-point, thermal or entropy terms and no spin–orbit coupling. They hold for this slab and coverage, and the slab's size wasn't varied for this case."], "doubts": ["Some of these results are doubtful; see the notes after them."], "reacting_bonds": {"mechanism_searched": "The molecule's Br is drawn towards Ga, but may end elsewhere. Its H is drawn towards O, but may end elsewhere.", "site_and_mechanism": "over two bonded atoms", "bonds_to_break": ["Br137–H138"], "pairs_that_the_search_drew_together": ["Ga117–Br137", "O115–H138"]}, "outcome": "One saddle was found on the path. In the adsorbed complex H138 is shared between the acid's own Br137 and the surface's F134, at 1.73 and 1.10 Å, and Br137 is also bonded to Ga125. That counts as adsorption, by a strong hydrogen bond.", "values": [{"quantity": "barrier", "definition": "The energy of the saddle less that of the adsorbed complex. The path itself starts 0.48 eV above the latter, and no barrier between those two was calculated.", "eV": {"r²SCAN+rVV10": 0.79, "HSE06-D3(BJ)": 0.85, "rev-vdW-DF2": 0.76, "RPBE": 0.93}, "agreement": "The slab's 3 methods with dispersion span 0.09 eV, or 11% of r²SCAN+rVV10's value.", "zero_point_term_to_add_eV": {"r²SCAN+rVV10": -0.06}}, {"quantity": "saddle's energy from the gas", "definition": "The energy of the saddle less that of the reactants apart. It's negative where the saddle lies below the gas's level.", "eV": {"r²SCAN+rVV10": -0.3, "HSE06-D3(BJ)": -0.17, "rev-vdW-DF2": -0.18, "RPBE": 0.51}, "agreement": "The slab's 3 methods with dispersion agree on the sign, and span 0.13 eV, or 43% of r²SCAN+rVV10's value. RPBE, without dispersion, has the opposite sign to r²SCAN+rVV10.", "zero_point_term_to_add_eV": {"r²SCAN+rVV10": 0.01}}, {"quantity": "reverse barrier", "definition": "The energy of the saddle less that of the path's end.", "eV": {"r²SCAN+rVV10": 0.55, "HSE06-D3(BJ)": 0.62, "rev-vdW-DF2": 0.48, "RPBE": 0.51}, "agreement": "The slab's 3 methods with dispersion span 0.14 eV, or 25% of r²SCAN+rVV10's value.", "zero_point_term_to_add_eV": {"r²SCAN+rVV10": -0.15}}, {"quantity": "adsorption energy", "definition": "The energy of the adsorbed complex less that of the reactants apart. It's negative where the gas binds, before it reacts. Only places near the reacting sites were searched.", "eV": {"r²SCAN+rVV10": -1.08, "HSE06-D3(BJ)": -1.02, "rev-vdW-DF2": -0.94, "RPBE": -0.42}, "agreement": "The slab's 3 methods with dispersion agree on the sign, and span 0.14 eV, or 13% of r²SCAN+rVV10's value. RPBE, without dispersion, has the same sign as r²SCAN+rVV10.", "zero_point_term_to_add_eV": {"r²SCAN+rVV10": 0.07}}, {"quantity": "reaction energy", "definition": "The energy of the path's end less that of the reactants apart. It's negative where the step releases energy. The product is the minimum in which this path ends, and may not be the lowest.", "eV": {"r²SCAN+rVV10": -0.85, "HSE06-D3(BJ)": -0.79, "rev-vdW-DF2": -0.66, "RPBE": 0.0}, "agreement": "The slab's 3 methods with dispersion agree on the sign, and span 0.19 eV, or 22% of r²SCAN+rVV10's value.", "zero_point_term_to_add_eV": {"r²SCAN+rVV10": 0.16}}, {"quantity": "reaction energy to the lowest product found", "definition": "The energy of the same bond's splitting, to the lowest product of a separate search over sites and conformers, which a learned potential proposed and DFT relaxed. No path to that product was calculated. This case's series take this value. Its route or site: over two bonded atoms. In it O116 is bonded to H138, Ga118, Ga99 and Ga125; Ga125 is bonded to O102, F109, F129, F131, O116 and Br137; Br137 is bonded to Ga125; H138 is bonded to O116.", "eV": {"r²SCAN+rVV10": -1.2, "HSE06-D3(BJ)": -1.17, "rev-vdW-DF2": -1.02, "RPBE": -0.45}, "agreement": "The slab's 3 methods with dispersion agree on the sign, and span 0.18 eV, or 15% of r²SCAN+rVV10's value. RPBE, without dispersion, has the same sign as r²SCAN+rVV10."}], "rate_constants": {"about": "log₁₀ of rates in s⁻¹ over one saddle at one site, by harmonic transition-state theory. Each takes its method's energies, and r²SCAN+rVV10's quantum vibrations of the atoms that the zero-point terms cover, with those under 50 cm⁻¹ raised to that. The spread is that of the methods with dispersion. It isn't the whole error, since tunnelling, other paths, anharmonic motion and the other atoms' entropy are left out. None is given where a barrier is too low for the theory, or from a molecule that the method binds by under 3kT. They haven't been checked against measurements, and aren't rates of growth or etching.", "tables": [{"of": "From the gas over the saddle. It's for a free site and an ideal gas at 1 Torr, and holds while adsorbed molecules mostly desorb again. None is given where they would mostly fill the site.", "rates": [{"celsius": 250, "log10_per_second": {"r²SCAN+rVV10": null, "HSE06-D3(BJ)": 3.8, "rev-vdW-DF2": 4.0, "RPBE": -2.8}}, {"celsius": 600, "log10_per_second": {"r²SCAN+rVV10": 4.0, "HSE06-D3(BJ)": 3.3, "rev-vdW-DF2": 3.4, "RPBE": -0.6}, "spread_in_decades": 0.7}]}, {"of": "From the adsorbed complex over the saddle. The molecule can desorb instead, so this doesn't rank gases by how readily they react. ", "rates": [{"celsius": 25, "log10_per_second": {"r²SCAN+rVV10": 0.7, "HSE06-D3(BJ)": -0.4, "rev-vdW-DF2": 1.2, "RPBE": -1.7}, "spread_in_decades": 1.6}, {"celsius": 250, "log10_per_second": {"r²SCAN+rVV10": 6.2, "HSE06-D3(BJ)": 5.5, "rev-vdW-DF2": 6.4, "RPBE": 4.8}, "spread_in_decades": 0.9}, {"celsius": 600, "log10_per_second": {"r²SCAN+rVV10": 9.1, "HSE06-D3(BJ)": 8.7, "rev-vdW-DF2": 9.3, "RPBE": 8.3}, "spread_in_decades": 0.6}]}, {"of": "Backwards from the path's end over the saddle.", "rates": [{"celsius": 25, "log10_per_second": {"r²SCAN+rVV10": 5.8, "HSE06-D3(BJ)": 4.7, "rev-vdW-DF2": 7.0, "RPBE": 6.5}, "spread_in_decades": 2.3}, {"celsius": 250, "log10_per_second": {"r²SCAN+rVV10": 8.8, "HSE06-D3(BJ)": 8.2, "rev-vdW-DF2": 9.5, "RPBE": 9.2}, "spread_in_decades": 1.3}, {"celsius": 600, "log10_per_second": {"r²SCAN+rVV10": 10.5, "HSE06-D3(BJ)": 10.1, "rev-vdW-DF2": 10.9, "RPBE": 10.7}, "spread_in_decades": 0.8}]}]}, "states": {"about": "All of these are r²SCAN+rVV10's, unless a key names another method. An atom's number is its place in the cell, and a bonded neighbour is any atom within about 1.3 times the sum of the covalent radii, which at a saddle can be a mere contact. Energies count from the surface before the step, with any arriving gas far away. An imaginary wavenumber is from DFT's curvature along a direction that the optimiser's model gave, so its size is roughly a lower limit. Stiff vibrations are the harmonic ones above 1300 cm⁻¹, of the atoms around the reacting bonds alone. A slab's gap and edges are those of the whole thin slab at its k-points, surface states and underside included, so they aren't the material's own. Where a molecule has no bound empty level, its LUMO is a state of its box. The dipole is the whole cell's, and is positive where its positive end is on top. Bader's charges are from VASP's smooth valence density, in basins that critic2 found, and in tests lay up to 0.23 e from those of our DFT code (about 6% of Si's, and 10% of H's). ", "in_order": [{"state": "the surface before the step", "is": "a minimum", "bonded_neighbours_Å": {"O115": "Ga117 1.87, Ga126 1.87, Ga100 1.93", "Ga117": "F133 1.75, F121 1.99, O89 1.87, O115 1.87, O108 2.05"}, "bader_charges_e": {"O115": -1.27, "Ga117": 2.03}, "gap_eV": {"r²SCAN+rVV10": 3.27, "HSE06-D3(BJ)": 4.51}, "band_edges_from_the_vacuum_eV": {"r²SCAN+rVV10": {"highest_filled": -8.95, "lowest_empty": -5.68}, "HSE06-D3(BJ)": {"highest_filled": -9.85, "lowest_empty": -5.34}}, "dipole_e_Å": -0.03}, {"state": "the arriving gas", "is": "a molecule of HBr", "lengths_Å": {"Br137–H138": 1.42}, "stiff_vibrations_per_cm": [2650], "bonded_neighbours_Å": {"Br137": "H138 1.42", "H138": "Br137 1.42"}, "bader_charges_e": {"Br137": -0.13, "H138": 0.13}, "homo_lumo_gap_eV": {"r²SCAN+rVV10": 6.77, "HSE06-D3(BJ)": 7.31}}, {"state": "the adsorbed complex", "is": "a minimum off the path, the lowest that was found with the gas whole or only sharing its H, which may lie at another site", "energy_eV": -1.08, "lengths_Å": {"Br137–H138": 1.73, "Br137–Ga125": 2.45, "H138–F134": 1.1}, "stiff_vibrations_per_cm": [1478], "bonded_neighbours_Å": {"Ga125": "O102 1.93, O116 1.94, F109 1.99, F131 2.01, F129 2.15, Br137 2.45", "F134": "H138 1.10, Ga118 1.90", "Br137": "H138 1.73, Ga125 2.45", "H138": "F134 1.10, Br137 1.73"}, "bader_charges_e": {"Ga125": 1.97, "F134": -0.71, "Br137": -0.41, "H138": 0.59, "sum over the atoms from the gas": 0.18}, "gap_eV": {"r²SCAN+rVV10": 2.93, "HSE06-D3(BJ)": 3.88}, "dipole_e_Å": 0.14, "other_bonds_since_the_reactants": "Ga125–Br137 and F134–H138 formed"}, {"state": "the path's start", "is": "a minimum", "energy_eV": -0.6, "lengths_Å": {"Br137–H138": 1.44, "Ga117–Br137": 2.82, "O115–H138": 3.5}}, {"state": "the saddle", "is": "a saddle", "energy_eV": -0.3, "lengths_Å": {"Br137–H138": 1.56, "Ga117–Br137": 2.6, "O115–H138": 1.48}, "imaginary_wavenumber_per_cm": 430, "stiff_vibrations_per_cm": [1472], "bonded_neighbours_Å": {"O115": "Ga126 1.91, Ga117 1.96, Ga100 2.01", "Ga117": "F133 1.78, F121 1.96, O89 1.91, O115 1.96, O108 2.13, Br137 2.60", "Br137": "H138 1.56, Ga117 2.60", "H138": "Br137 1.56"}, "bader_charges_e": {"O115": -1.25, "Ga117": 1.99, "Br137": -0.29, "H138": 0.35, "sum over the atoms from the gas": 0.06}, "gap_eV": {"r²SCAN+rVV10": 2.8, "HSE06-D3(BJ)": 3.77}, "dipole_e_Å": 0.08}, {"state": "the path's end", "is": "a minimum", "energy_eV": -0.85, "lengths_Å": {"Br137–H138": 2.36, "Ga117–Br137": 2.34, "O115–H138": 0.99}, "stiff_vibrations_per_cm": [3366], "bonded_neighbours_Å": {"O115": "H138 0.99, Ga126 1.97, Ga117 2.09, Ga100 2.14", "Ga117": "F133 1.80, F121 1.97, O89 1.95, O115 2.09, O108 2.32, Br137 2.34", "Br137": "Ga117 2.34", "H138": "O115 0.99"}, "bader_charges_e": {"O115": -1.32, "Ga117": 1.91, "Br137": -0.49, "H138": 0.67, "sum over the atoms from the gas": 0.17}, "gap_eV": {"r²SCAN+rVV10": 2.13, "HSE06-D3(BJ)": 3.02}, "dipole_e_Å": -0.03}]}, "structures": {"about": "Positions in Å of the reacting groups and the atoms that hold them, with the vacuum along +z. The minima and saddles are r²SCAN+rVV10's. The slab is periodic in its plane, so two bonded atoms may be printed a cell apart.", "the path's start": "O89 4.48 7.74 13.42; Ga100 7.21 9.93 13.58; O108 7.05 7.94 13.54; O115 5.79 9.75 14.88; Ga117 5.56 7.89 14.98; F121 5.86 5.92 14.94; Ga126 4.40 10.94 15.25; F133 4.40 7.80 16.34; Br137 7.35 7.74 17.16; H138 6.01 7.65 17.67", "the saddle": "O89 4.49 7.75 13.41; Ga100 7.23 9.92 13.56; O108 7.05 7.94 13.54; O115 5.83 9.75 14.99; Ga117 5.53 7.81 15.02; F121 5.86 5.87 14.94; Ga126 4.38 10.96 15.26; F133 4.15 7.79 16.15; Br137 7.19 8.17 16.99; H138 6.61 9.37 16.19", "the path's end": "O89 4.55 7.74 13.49; Ga100 7.27 9.90 13.52; O108 7.08 7.96 13.51; O115 5.76 9.77 15.02; Ga117 5.51 7.70 15.19; F121 5.80 5.77 14.94; Ga126 4.28 11.06 15.28; F133 3.91 7.76 16.02; Br137 7.06 7.84 16.94; H138 6.29 9.79 15.86"}, "notes_on_the_results": {"doubts": ["The path's start lies 0.48 eV above the adsorbed complex. No path up to it was converged, so a higher saddle may lie there."]}, "run_times": ["search for the step's paths with the learned potential PET-MAD and D3(BJ) (138 atoms): 2,925 s on 16 vCPUs (AMD EPYC).", "starts for a second search with the learned potential PET-MAD and D3(BJ) (138 atoms): 327 s on 8 vCPUs (AMD EPYC).", "searches for saddles and their ends with a learned potential, and not DFT (138 atoms): 87 s on one shared H100.", "single points on a second search's paths with the learned potential PET-MAD and D3(BJ) (138 atoms): 94 s on 4 vCPUs (AMD EPYC).", "r²SCAN+rVV10 relaxation in VASP, with the learned potential PET-MAD choosing the steps, 6 runs (136 to 138 atoms): 872 to 1,526 s each on 32 vCPUs (AMD EPYC, Intel Xeon).", "r²SCAN+rVV10 single point in VASP, after a rough start in RPBE, 11 runs (136 to 138 atoms): 500 to 1,247 s each on 32 vCPUs (AMD EPYC, Intel Xeon).", "r²SCAN+rVV10 relaxation of a molecule in VASP, with the learned potential PET-MAD choosing the steps (2 atoms): 61 s on 8 vCPUs (AMD EPYC).", "r²SCAN+rVV10 single point of a molecule in VASP, after a rough start in RPBE (2 atoms): 95 s on 8 vCPUs (AMD EPYC).", "r²SCAN+rVV10 search for saddles and their ends in VASP, with the learned potential PET-MAD choosing the steps (138 atoms): 24,001 s on 32 vCPUs (AMD EPYC).", "r²SCAN+rVV10 relaxation in VASP, by BFGS steps, 2 runs (136 to 138 atoms): 3,236 to 3,608 s each on 32 vCPUs (AMD EPYC, Intel Xeon).", "search for the lowest product with the learned potential PET-MAD and D3(BJ) (138 atoms): 536 s on 16 vCPUs (AMD EPYC).", "rev-vdW-DF2 single point in VASP, after a rough start in RPBE, 5 runs (136 to 138 atoms): 474 to 1,553 s each on 16 vCPUs (AMD EPYC, Intel Xeon).", "RPBE single point in VASP, after a rough start in RPBE, 5 runs (136 to 138 atoms): 479 to 883 s each on 16 vCPUs (AMD EPYC, Intel Xeon).", "HSE06-D3(BJ) single point in VASP, after a rough start in RPBE, 5 runs (136 to 138 atoms): 1,343 to 3,264 s each on 32 vCPUs (AMD EPYC, Intel Xeon).", "rev-vdW-DF2 single point of a molecule in VASP, after a rough start in RPBE (2 atoms): 32 s on 8 vCPUs (AMD EPYC).", "RPBE single point of a molecule in VASP, after a rough start in RPBE (2 atoms): 15 s on 8 vCPUs (AMD EPYC).", "HSE06-D3(BJ) single point of a molecule in VASP, after a rough start in RPBE (2 atoms): 23 s on 8 vCPUs (AMD EPYC).", "r²SCAN+rVV10 force constants by finite differences in VASP, 4 runs (136 to 138 atoms): 9,456 to 17,931 s each on 32 vCPUs (AMD EPYC, Intel Xeon).", "r²SCAN+rVV10 force constants by finite differences in VASP (2 atoms): 238 s on 8 vCPUs (AMD EPYC)."]}